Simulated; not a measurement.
{"formula": "K2ZnGeF6", "space_group": "R-3", "property": "Bader charges", "method": {"name": "r²SCAN, with Bader's analysis of the density", "program": "our DFT code", "known_error": "In our tests on over 100 crystals, our DFT code's and VASP's mean charges of an element differed by 0.01 e in the median, and by about 0.3 e at most, in perchlorates, where our DFT code's match a calculation with all the electrons."}, "notes": ["A Bader charge is not an oxidation state: in a salt it's usually smaller, and in an alloy it also counts how the atoms share the space.", "Our own script averages the atoms' charges, and gives any maximum of the density on a bond between two like atoms of a non-metal or metalloid to those atoms.", "The remaining notes are on the crystal's structure and ground state.", "The gap of a halide in r²SCAN is typically 25 to 35% too narrow, by our tests."], "values": {"mean_charges_e": {"K": 0.9, "Zn": 1.5, "Ge": 1.55, "F": -0.81}, "mean_basin_volumes_Å3": {"K": 19.0, "Zn": 8.4, "Ge": 13.3, "F": 14.8}}, "structure": {"cell": {"a": 5.976, "c": 14.422}, "sites": [["K", "6c", 0, 0, 0.249], ["Zn", "3a", 0, 0, 0], ["Ge", "3b", 0, 0, 0.5], ["F", "18f", 0.0158, 0.465, 0.7471]], "relaxed_in": "r²SCAN", "starting_structure": "a calculated one from the Alexandria database"}, "ground_state": {"method": "r²SCAN", "program": "our DFT code", "energy_above_hull_meV_per_atom": 151, "magnetic_order": "none"}, "run_times": {"this_property": ["Our DFT code, r²SCAN single point with Bader charges (10 atoms, 7×7×7 k-mesh): 23 s on 4 vCPUs (Intel Xeon)."]}}